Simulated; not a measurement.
{"formula": "Ga3SiCN3", "space_group": "Pm", "property": "effective masses", "method": {"name": "r²SCAN without spin–orbit coupling or phonons, as the bare bands' conductivity masses, averaged over each edge's carriers at 300 K", "program": "The DFT code and BoltzTraP2 26.3.1", "known_error": "In our tests against HSE06 with spin–orbit coupling, r²SCAN's mean masses were 8% off for the electrons of 12 semiconductors and 13% off for the holes of nine, which were mostly too light."}, "notes": ["A carrier's mass is the harmonic mean over directions.", "The distance to the next band is the least at one k-point, among the states within 0.1 eV of the edge.", "The remaining notes are on the crystal's structure and ground state.", "The gap in r²SCAN is typically 20 to 30% too narrow, by our tests."], "structure": {"cell": {"a": 5.141, "b": 3.145, "c": 5.457, "beta": 90.33}, "sites": [["Ga", "1a", 0, 0, 0], ["Ga", "1a", 0.4956, 0, 0.6673], ["Ga", "1b", 0.4999, 0.5, 0.1746], ["Si", "1b", 0.9971, 0.5, 0.5007], ["C", "1a", 0.8829, 0, 0.6503], ["N", "1a", 0.3805, 0, 0.0061], ["N", "1b", 0.3446, 0.5, 0.5006], ["N", "1b", 0.8839, 0.5, 0.1908]], "relaxed_in": "r²SCAN", "starting_structure": "a calculated one from the Open Quantum Materials Database"}, "values": {"electron_mass_mₑ": 0.26, "electron_masses_by_direction_mₑ": {"at 23° from the normal to the bc plane": 0.23, "along b": 0.28, "at 23° from c": 0.28}, "electron_density_of_states_mass_mₑ": 0.26, "effective_density_of_conduction_states_at_300_K_per_cm3": 3.3e+18, "conduction_bottom_at": "Γ", "distance_to_the_next_conduction_band_eV": 1.66, "hole_mass_mₑ": 0.86, "hole_masses_by_direction_mₑ": {"along b": 0.39, "along a": 2.0, "along c": 2.2}, "hole_density_of_states_mass_mₑ": 1.1, "effective_density_of_valence_states_at_300_K_per_cm3": 3.1e+19, "valence_top_at": "Γ", "distance_to_the_next_valence_band_eV": 0.08}, "ground_state": {"method": "r²SCAN", "program": "dft", "energy_above_hull_meV_per_atom": 52, "magnetic_order": "none"}, "run_times": {"this_property": ["r²SCAN single point with band energies, 3 runs (8 atoms, 90 k-points): from 11 s (bands at 256 k-points) to 15 s (bands at 168 k-points) on 4 vCPUs (AMD EPYC), summing to 38 s.", "r²SCAN single point with band energies, 2 runs (8 atoms, 90 k-points, bands at 320 k-points): 5 to 6 s each on 16 vCPUs (AMD EPYC).", "BoltzTraP2, band interpolation and Boltzmann transport (8 atoms, 4 bands, 660 irreducible k-points): 9 s on 4 vCPUs (Intel Xeon).", "Together these used 6.1 vCPU-minutes."]}}